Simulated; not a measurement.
{"formula": "K4BiTa3O12", "space_group": "Im-3m", "property": "relaxed structure and formation energy", "method": {"name": "r²SCAN", "program": "dft", "known_error": "On oxides and halides in our tests, it missed measured formation enthalpies by 0.07 eV per atom and volumes by 1% on average. Its competing phases and elements may have used any of our builds. Put on one zero, their energies agreed within 0.13 meV per atom in nine of ten, but about one magnetic run in fifty ended in another state."}, "notes": ["A learned potential took the relaxation's first steps, and DFT finished it. No distortion of lower symmetry was looked for, except any that an order of spins or orbitals brings, so the crystal may be unstable against one.", "The values with spin–orbit coupling rest on a further run, with no atom moved. All the others leave it out. In our tests on four compounds of Pb, formation energies lay 0.12 eV per atom below measured enthalpies on average without the coupling, and 0.03 below with it.", "The hull is built from a list of measured and predicted phases of these elements, in the same method. Most of those were relaxed by a learned potential and then loosely by DFT, which in a few left the potential's cell as it was.", "In our tests the cohesive energies of 22 transition metals missed by 0.4 eV per atom on average, and a compound carries its elements' errors in proportion.", "Without spin–orbit coupling, which lowers free atoms of Tl, Pb, Bi and Po, the cohesive energy is too high.", "A label such as O1 counts that element's sites, in the structure's order.", "The formation energy is relative to bcc K, rhombohedral Bi, bcc Ta and O₂ molecules.", "Our list of phases has no other structure of this formula, so none was compared.", "The gap in r²SCAN is typically 20 to 30% too narrow, by our tests."], "caution": "Some of these results are doubtful; see the notes after them.", "structure": {"cell": {"a": 8.056}, "sites": [["K", "8c", 0.25, 0.25, 0.25], ["Bi", "2a", 0, 0, 0], ["Ta", "6b", 0, 0.5, 0.5], ["O", "12d", 0.25, 0, 0.5], ["O", "12e", 0.2569, 0, 0]], "relaxed_in": "r²SCAN", "before_relaxation": {"source": "a calculated one from the Alexandria database", "space_group": "Im-3m", "cell": {"a": 8.155}, "sites": [["K", "8c", 0.25, 0.25, 0.25], ["Bi", "2a", 0, 0, 0], ["Ta", "6b", 0, 0.5, 0.5], ["O", "12d", 0.25, 0, 0.5], ["O", "12e", 0.2583, 0, 0]]}}, "values": {"formation_energy_eV_per_atom": -2.499, "energy_above_hull_meV_per_atom": 20, "cohesive_energy_eV_per_atom": 5.68, "band_gap_eV": 1.29, "density_g_per_cm3": 6.99, "volume_Å3_per_atom": 13.07, "magnetic_order": "none", "formation_energy_with_spin_orbit_eV_per_atom": -2.472, "band_gap_with_spin_orbit_eV": 1.33, "dimensions_of_bonding": 3, "is_polar": false, "nearest_neighbours_Å": {"Ta–O": 1.96, "Bi–O": 2.07, "K–O": 2.85}, "neighbours": {"K": "12 O at 2.85 Å [KO₁₂ cuboctahedron]", "Bi": "6 O at 2.07 Å [BiO₆ octahedron]", "Ta": "6 O (2 at 1.96 and 4 at 2.01 Å) [TaO₆ octahedron]", "O1": "2 Ta at 2.01 Å (180° apart) and 4 K at 2.85 Å", "O2": "1 Ta at 1.96 Å, 1 Bi at 2.07 Å (Ta–O–Bi 180°) and 4 K at 2.85 Å"}, "shortest_distances_of_other_pairs_Å": {"K–Bi": 3.49, "K–Ta": 3.49}, "lowest_mixture_of_other_formulas": [{"formula": "KTaO3", "space_group": "Pm-3m", "share_of_atoms": 0.75, "formation_energy_eV_per_atom": -2.928, "structure_is_from": "the Materials Project"}, {"formula": "KBiO3", "space_group": "R-3", "share_of_atoms": 0.25, "formation_energy_eV_per_atom": -1.29, "structure_is_by_analogy": true}], "energy_above_that_mixture_meV_per_atom": 20}, "notes_on_the_results": {"notes": ["Through its 6 O, Bi shares corners with 6 Ta. Through its 6 O, Ta shares corners with 2 Bi and 4 Ta (Ta–O–Ta 180°). That count leaves out K.", "No moments survive from a start with parallel spins.", "Whether the band gap is direct is left open, since the calculated cell is nearly 4 copies of a smaller one, whose bands it folds together."]}, "run_times": {"relaxation_and_ground_state": ["The learned potential PET-MAD, first guess at the structure, which DFT may not use (20 atoms): 12 s on 4 vCPUs (AMD EPYC).", "r²SCAN single point, 3 runs (20 atoms): from 5 s (3×3×3 k-mesh) to 15 s (32 k-points, spin-polarised) on 4 vCPUs (Intel Xeon), summing to 28 s.", "r²SCAN relaxation (20 atoms, 32 k-points, 4 steps): 13 s on 4 vCPUs (Intel Xeon).", "r²SCAN single point with band energies, 2 runs (20 atoms, 32 k-points): 11 s (bands at 4 k-points) and 13 s (bands at 19 k-points) on 4 vCPUs (Intel Xeon).", "r²SCAN+SOC single point with band energies (20 atoms, 3×3×3 k-mesh, bands at 5 k-points): 8 s on 16 vCPUs (Intel Xeon).", "Together these used 7.3 vCPU-minutes."]}}